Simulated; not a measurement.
{"formula": "Eu3HgO", "space_group": "Pm-3m", "property": "Mössbauer parameters", "of": {"nucleus": "151Eu"}, "method": {"name": "r²SCAN+rVV10", "program": "dft", "known_error": "In our tests its isomer shifts missed 26 measured ones by 1.3 mm/s on average, of a range of 14."}, "notes": ["The parameters are for atoms at rest. Velocities are for the γ ray of 21.54 keV. The coupling is eQVzz, for the ground level's tabulated quadrupole moment Q of +903 mb (Stone, IAEA, INDC(NDS)-0833, 2021).", "The isomer shift is against EuF₃, from the density at the nucleus by a straight line that is fitted to the measured shifts of 26 sites. It spreads the shifts of Eu(II) about half as widely again as they are measured. For Eu(III) it has held only in oxides and a fluoride. Beside Cl and Br, r²SCAN left that ion partly divalent, and its shift 4 mm/s too low. We haven't compared this nucleus's calculated couplings with measured ones.", "Spin–orbit coupling is left out, which can move the gradients at and beside Eu and Hg. In our tests it moved some heavy elements' by next to nothing, and Bi's in Bi₂Se₃ by over half.", "The gradients are those of the magnetic state, whose order, uneven filling of the orbitals or slight distortion can give a site a gradient or an asymmetry that the structure's symmetry forbids.", "In a metal, Eu that is really trivalent or of intermediate valence can come out too nearly divalent, with a shift that is several mm/s too low.", "The remaining notes are on the crystal's structure and ground state.", "r²SCAN puts Eu's filled 4f levels too high, which narrows the gap of a compound of divalent Eu or closes it, and its volume can be 5% too small. It also binds trivalent Eu too weakly, by about 0.6 eV for each Eu atom beyond its usual error, in our test against measurement."], "caution": "The crystal's structure or ground state is in some doubt; see the notes after the results.", "structure": {"cell": {"a": 4.966}, "sites": [["Eu", "3c", 0, 0.5, 0.5], ["Hg", "1a", 0, 0, 0], ["O", "1b", 0.5, 0.5, 0.5]], "relaxed_in": "r²SCAN+rVV10", "starting_structure": "a calculated one from the Alexandria database"}, "values": {"sites": {"Eu": {"isomer_shift_mm_per_s": -7.4, "quadrupole_coupling_mm_per_s": -26.95, "Vzz_1e21_V_per_m2": -21.4, "asymmetry": 0, "Vzz_axis": "along ⟨100⟩ (towards a neighbouring O)"}}}, "ground_state": {"method": "r²SCAN+rVV10", "program": "dft", "energy_above_hull_meV_per_atom": 11, "magnetic_order": "ferromagnetic"}, "notes_on_the_results": {"notes": ["No hyperfine field is given, since in our tests at Eu and Gd its contact part was 3 to 8 times the whole measured field.", "The remaining notes are on the crystal's structure and ground state.", "r²SCAN+rVV10 can choose the wrong magnetic order in a metal."]}, "run_times": {"this_property": ["r²SCAN+rVV10 single point with electric field gradients (5 atoms, 3,456 k-points, spin-polarised): 24 s on 16 vCPUs (AMD EPYC).", "r²SCAN+rVV10 single point with electric field gradients (5 atoms, 1,458 k-points, spin-polarised): 49 s on 4 vCPUs (AMD EPYC).", "Together these used 9.7 vCPU-minutes."]}}